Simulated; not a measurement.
{"series": "Rh(CH2CHCHCH2)* → Rh(CH2CHCCH2)* + H*, on the clean faces of conductors", "what_changes": "the face", "about": "These values are gathered from the members' own records, and the series may have further members that aren't given here. A pair of members is compared in the methods that have both. The methods disagree on it if two put it in opposite orders, each by more than any stated margin, and it's otherwise too close to tell if one is within that margin. Signs are counted likewise. A percentage is null where the mean size is within the margin. Agreement between methods doesn't show that they're right.", "quantities": [{"quantity": "the reaction's energy, in eV", "methods_and_checks": ["Plane-wave PAW DFT. rev-vdW-DF2 made the structures and vibrations, from starts that learned potentials proposed, and r²SCAN+rVV10, optB88-vdW and RPBE are single points on those structures. optB88-vdW is close kin to rev-vdW-DF2, so their agreement shows little, and RPBE has no dispersion, so it binds large fragments too weakly. A star marks what is adsorbed. Each fragment is alone in its cell on a clean face, where a film that grows is crowded and rough. Energies are electronic, with no zero-point energy unless they say so. Against 9 binding energies of H, O and small molecules on Ru, Rh and Ir, derived from measurements, the mean absolute error was 0.33 eV (29% of the mean size) in rev-vdW-DF2, 0.49 (43%) in r²SCAN+rVV10, 0.33 (29%) in optB88-vdW and 0.29 (25%) in RPBE. In rev-vdW-DF2, all of them were too strong. RPBE's error is mostly that of NH₃ and two alkanes, which it binds too weakly or not at all. In rev-vdW-DF2, 7 differences between them of over 0.2 eV (0.61 on average) were 25% off, and 100% had the right sign. So rev-vdW-DF2 missed our pass mark (0.2 eV and 25%, with differences under 50% off and 85% right in sign). Trends between faces are barely tested. No measured case had a halogen, a precursor or a large ligand, or was on Mo or a compound. In all 26 whole reactions that were checked against tabulated enthalpies (of metal halides, carbonyls and RuO₄), all four methods put the way from the gaseous precursor to the film too far uphill, by a mean 1.6 to 1.9 eV a molecule (47% to 57% of the mean size). Their spread doesn't show this error, and how it's shared among the steps is unknown."], "members": [{"member": "Rh(111)", "rev-vdW-DF2": -0.14, "r²SCAN+rVV10": -0.2, "optB88-vdW": -0.02, "RPBE": 0.24}, {"member": "Rh(211)", "rev-vdW-DF2": 0.15, "r²SCAN+rVV10": 0.09, "optB88-vdW": 0.21, "RPBE": 0.25}], "agreement": {"margin": 0.05, "all methods but RPBE": {"on_each_member's_sign": {"agree": 1, "disagree": 0, "too_close_to_tell": 1}, "on_each_pair's_order": {"agree": 1, "disagree": 0}}, "all methods": {"on_each_member's_sign": {"agree": 1, "disagree": 1}, "on_each_pair's_order": {"agree": 0, "disagree": 0, "too_close_to_tell": 1}}, "r²SCAN+rVV10 against rev-vdW-DF2": {"on_each_member's_sign": {"agree": 2, "disagree": 0}, "on_each_pair's_order": {"agree": 1, "disagree": 0}, "mean_difference": -0.06, "mean_absolute_difference_as_percent_of_the_mean_size": 41.4, "mean_absolute_difference_in_changes_between_members_as_percent_of_their_mean_size": 0.0}, "optB88-vdW against rev-vdW-DF2": {"on_each_member's_sign": {"agree": 1, "disagree": 0, "too_close_to_tell": 1}, "on_each_pair's_order": {"agree": 1, "disagree": 0}, "mean_difference": 0.09, "mean_absolute_difference_as_percent_of_the_mean_size": 62.1, "mean_absolute_difference_in_changes_between_members_as_percent_of_their_mean_size": 20.7}, "RPBE against rev-vdW-DF2": {"on_each_member's_sign": {"agree": 1, "disagree": 1}, "on_each_pair's_order": {"agree": 0, "disagree": 0, "too_close_to_tell": 1}, "mean_difference": 0.24, "mean_absolute_difference_as_percent_of_the_mean_size": 165.5, "mean_absolute_difference_in_changes_between_members_as_percent_of_their_mean_size": 96.6}}}, {"quantity": "the barrier, as the rise from the reactants to the highest of them, the top and the products, in eV", "methods_and_checks": ["Plane-wave PAW DFT. rev-vdW-DF2 made the structures and vibrations, from starts that learned potentials proposed, and r²SCAN+rVV10, optB88-vdW and RPBE are single points on those structures. optB88-vdW is close kin to rev-vdW-DF2, so their agreement shows little, and RPBE has no dispersion, so it binds large fragments too weakly. A star marks what is adsorbed. Each fragment is alone in its cell on a clean face, where a film that grows is crowded and rough. Energies are electronic, with no zero-point energy unless they say so. Against 15 barriers of small molecules on Ru, Rh, Ir and NiAl, derived from measurements (three are those of functionals that match molecular beams, one of them RPBE), the mean absolute error was 0.41 eV (46% of the mean size) in rev-vdW-DF2, 0.50 (55%) in r²SCAN+rVV10, 0.35 (39%) in optB88-vdW and 0.16 (18%) in RPBE. On average rev-vdW-DF2 put the 7 from the gas 0.56 eV (77%) too low, the 5 splittings on the surface 0.29 eV (31%) too low and the 3 recombinations 0.28 eV (22%) too high. In rev-vdW-DF2, 29 differences between them of over 0.2 eV (0.87 on average) were 58% off, and 86% had the right sign. So rev-vdW-DF2 missed our pass mark (0.2 eV and 25%, with differences under 50% off and 85% right in sign). RPBE met it. Trends between faces are barely tested. No measured case had a halogen, a precursor or a large ligand, or was on Mo or a silicide. In all 26 whole reactions that were checked against tabulated enthalpies (of metal halides, carbonyls and RuO₄), all four methods put the way from the gaseous precursor to the film too far uphill, by a mean 1.6 to 1.9 eV a molecule (47% to 57% of the mean size). Their spread doesn't show this error, and how it's shared among the steps is unknown."], "members": [{"member": "Rh(111)", "rev-vdW-DF2": 0.59, "r²SCAN+rVV10": 0.58, "optB88-vdW": 0.69, "RPBE": 0.78}, {"member": "Rh(211)", "rev-vdW-DF2": 0.79, "r²SCAN+rVV10": 0.77, "optB88-vdW": 0.86, "RPBE": 0.94}], "agreement": {"margin": 0.05, "all methods but RPBE": {"on_each_member's_sign": {"agree": 2, "disagree": 0}, "on_each_pair's_order": {"agree": 1, "disagree": 0}}, "all methods": {"on_each_member's_sign": {"agree": 2, "disagree": 0}, "on_each_pair's_order": {"agree": 1, "disagree": 0}}, "r²SCAN+rVV10 against rev-vdW-DF2": {"on_each_member's_sign": {"agree": 2, "disagree": 0}, "on_each_pair's_order": {"agree": 1, "disagree": 0}, "mean_difference": -0.015, "mean_absolute_difference_as_percent_of_the_mean_size": 2.2, "mean_absolute_difference_in_changes_between_members_as_percent_of_their_mean_size": 5.0}, "optB88-vdW against rev-vdW-DF2": {"on_each_member's_sign": {"agree": 2, "disagree": 0}, "on_each_pair's_order": {"agree": 1, "disagree": 0}, "mean_difference": 0.085, "mean_absolute_difference_as_percent_of_the_mean_size": 12.3, "mean_absolute_difference_in_changes_between_members_as_percent_of_their_mean_size": 15.0}, "RPBE against rev-vdW-DF2": {"on_each_member's_sign": {"agree": 2, "disagree": 0}, "on_each_pair's_order": {"agree": 1, "disagree": 0}, "mean_difference": 0.17, "mean_absolute_difference_as_percent_of_the_mean_size": 24.6, "mean_absolute_difference_in_changes_between_members_as_percent_of_their_mean_size": 20.0}}}]}